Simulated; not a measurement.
{"material": "amorphous SiO₂/largely crystalline HfO₂ with an oxide layer of 75% Ba and 25% Yb", "family": "dipole layers between amorphous silica and largely crystalline hafnia", "design": {"dopant": "Yb", "codopant": "Ba", "share": 75}, "added_cations_1e14_per_cm2": {"Ba": 5.44, "Yb": 1.81}, "method": "Learned potentials made this structure. NEP89 quenched the two films, and PET-MAD relaxed them, and then, with every mass set to 25 u, melted the middle of the stack at 5000 K, held it at 3200 K for 4.5 ps, cooled it to 1400 K in 9 ps and then to 100 K, and relaxed it. r²SCAN in VASP at 420 eV (PAW, Γ point, dipole correction) then relaxed it for up to 12 steps, towards 0.12 eV/Å. Atoms tagged 0 stayed where the potentials put them, and those tagged 2 moved as one body. A threshold shift is the vacuum step of a blank, which is the same stack with a layer of HfO₂, less this stack's. The learned potential is poor for open 4f shells, so it melted Lu in place of Yb, and only the DFT relaxation tells the two apart. There Yb is trivalent, with its 4f electrons held in the core, so their levels are left out of the gap. Our DFT code has no PAW file of Eu, Gd or Yb with 4f in the core, so VASP calculated these cells. The undoped ones are our DFT code's.", "check_against_measurements": "This method missed its check: for six elements, differences between mean shifts were 0.32 V off, where 0.25 was allowed and predicting no change gives 0.44. That supports a large change's direction, and not its size. The other quantities are unchecked. No measured shift was compared for Ba. No measured shift was compared for Yb.", "limits": "There is no silicon channel, gate metal or fixed charge, and the layer was put at the interface by hand. The potentials have no explicit long-range electrostatics. PET-MAD's energies favour large dipoles more than r²SCAN's do, so it probably exaggerates differences between layers. The slab's free faces can set its gap. The melt's height is fixed by an assumed volume for each oxide, which the added thickness mostly repeats.", "note": "This is one small glass. Its step scatters from glass to glass by 0.6 to 1.2 V, depending on the layer, so only the mean of many is a prediction. A state's shares are of its weight inside VASP's PAW spheres, and another division would give other shares.", "zero_of_the_shifts": "The blank only adds HfO₂ to HfO₂, which should shift nothing, yet its vacuum step lies 0.26 ± 0.05 V from that of the stack with no layer, for an unknown cause. So the zero of these shifts is unsure by about that much, and those from the blank were mostly more negative than the measured ones.", "threshold_shift_of_all_cells_V": {"mean": -1.179, "standard_error": 0.086, "cells": 127, "mean_from_the_stack_with_no_layer": -0.911}, "r2SCAN": {"vacuum_step_hafnia_less_silica_eV": -1.014, "slab_gap_eV": 4.004, "highest_filled_state_shares": {"O": 0.97, "Si": 0.01, "Hf": 0.0, "Ba": 0.02, "Yb": 0.0}, "lowest_empty_state_shares": {"O": 0.14, "Si": 0.0, "Hf": 0.86, "Ba": 0.0, "Yb": 0.0}, "threshold_shift_V": -0.663, "largest_force_left_eV_per_angstrom": 0.177, "dopants": {"Ba": {"effective_coordination_number": 5.82, "oxygen_bond_angstrom": 2.708, "share_of_its_oxygens_on_Si": 0.66, "share_of_its_oxygens_on_Hf": 0.5}, "Yb": {"effective_coordination_number": 4.26, "oxygen_bond_angstrom": 2.094, "share_of_its_oxygens_on_Si": 0.78, "share_of_its_oxygens_on_Hf": 0.33}}, "Si_O_Si_bridges": 39, "oxygens_on_one_Si": 18, "O_O_bonds": 0}, "structure_from_the_learned_potentials": {"cell_angstrom": [10.5, 10.5, 30.0], "elements": "O O O O Si O O Si Si Si O O Si O O O O Si Si O O O O O Si Si O Si O O O O O Si Si Si O Si Si Si Si O O O O O O Si O O O O O O O O O O Si Si Si O O Si O O Si O O O Si O O O Hf O O Hf O O O Hf O O Hf O Hf Hf O O O O Hf Hf Hf O O O Hf Hf O O O O O O O Hf Hf Hf Hf O O Hf Hf O O O O Hf O O Hf Hf O Hf O Hf O O O Hf O O O O O O Hf O O O O O Ba Ba O Yb O Yb O O O Ba O O O O Ba Ba Ba", "tags": "01001011111001110110111010011010100000000111001001101010000100000110111021211212122221222112111221122222221111111222111112112112121212122222121111111111111111111", "positions_angstrom": [[6.782, 2.084, 7.72], [9.015, 8.767, 10.899], [2.41, 1.189, 8.517], [6.141, 0.869, 5.48], [3.812, 6.681, 16.347], [6.708, 7.78, 6.748], [6.172, 5.153, 12.136], [10.412, 1.085, 11.72], [10.06, 6.14, 12.338], [5.753, 6.486, 11.321], [0.69, 3.816, 14.643], [4.824, 8.987, 5.601], [7.979, 6.825, 7.166], [5.384, 10.13, 12.564], [0.686, 8.836, 16.47], [0.951, 6.336, 15.734], [10.348, 5.186, 8.402], [2.44, 0.447, 9.973], [8.535, 7.411, 10.11], [9.706, 1.882, 8.122], [1.337, 1.193, 10.939], [4.98, 7.397, 12.362], [9.525, 6.245, 10.803], [5.014, 4.557, 7.917], [5.24, 0.778, 11.473], [10.426, 5.354, 6.786], [1.465, 5.712, 6.334], [9.811, 3.459, 13.856], [2.092, 9.407, 9.594], [2.702, 5.34, 8.612], [1.149, 5.803, 12.418], [10.083, 3.88, 6.23], [10.185, 2.461, 12.551], [9.359, 0.531, 8.956], [7.016, 2.098, 6.107], [4.957, 0.007, 6.208], [5.346, 5.989, 5.658], [6.513, 0.741, 8.577], [1.21, 9.049, 8.24], [5.143, 7.518, 6.268], [9.977, 2.309, 6.576], [4.783, 6.127, 10.048], [7.993, 9.315, 13.496], [8.711, 2.865, 14.829], [9.336, 6.486, 6.291], [7.905, 10.429, 8.595], [3.761, 0.619, 10.813], [2.366, 6.455, 7.485], [0.948, 1.643, 6.241], [7.05, 7.159, 10.632], [6.164, 0.936, 10.134], [7.331, 5.355, 7.356], [9.156, 7.046, 16.718], [8.602, 1.874, 5.767], [3.747, 3.75, 10.291], [1.222, 7.476, 8.03], [6.362, 3.542, 5.707], [3.753, 7.246, 7.131], [2.174, 0.802, 6.921], [0.23, 7.283, 16.826], [5.979, 4.816, 6.636], [10.334, 9.829, 8.516], [5.356, 10.391, 7.806], [4.13, 4.898, 9.233], [1.809, 9.721, 6.893], [10.289, 10.251, 12.607], [2.211, 9.378, 16.101], [3.577, 0.885, 6.1], [9.354, 1.058, 10.492], [3.58, 6.652, 14.742], [9.195, 9.024, 12.52], [8.545, 7.534, 8.486], [7.634, 5.569, 22.694], [7.754, 2.022, 18.593], [2.382, 6.688, 22.99], [2.176, 6.832, 20.777], [7.1, 4.573, 19.142], [9.384, 1.437, 22.991], [6.095, 9.521, 20.658], [7.631, 8.096, 22.501], [4.275, 4.811, 19.413], [4.132, 4.105, 24.09], [4.124, 2.848, 22.507], [5.882, 8.061, 24.453], [2.381, 1.44, 22.992], [6.791, 10.275, 17.449], [5.884, 6.687, 22.985], [4.131, 9.354, 24.088], [2.384, 5.254, 24.52], [9.387, 1.724, 20.924], [9.501, 4.113, 20.025], [0.629, 8.095, 22.504], [7.702, 8.341, 20.406], [0.571, 2.95, 20.275], [2.496, 0.552, 19.042], [5.885, 5.253, 24.514], [0.63, 2.846, 22.509], [5.624, 8.906, 15.414], [5.494, 8.764, 17.438], [5.883, 1.438, 22.99], [9.383, 2.81, 24.462], [2.38, 8.062, 24.46], [5.882, 0.002, 24.517], [2.383, 0.004, 24.518], [4.132, 0.323, 22.698], [7.632, 2.845, 22.506], [9.32, 4.924, 13.153], [5.845, 6.027, 19.012], [5.843, 1.352, 18.296], [2.314, 5.535, 19.106], [4.288, 8.696, 20.465], [6.98, 7.763, 18.573], [4.274, 7.494, 18.95], [0.632, 9.35, 24.089], [7.633, 9.35, 24.087], [9.383, 10.5, 24.518], [1.118, 4.11, 18.448], [4.47, 10.114, 18.713], [5.987, 6.87, 20.862], [7.864, 3.0, 20.341], [0.753, 1.483, 18.85], [7.633, 0.32, 22.7], [1.943, 5.413, 14.233], [3.947, 3.113, 20.477], [9.381, 8.059, 24.456], [0.509, 8.031, 20.356], [2.488, 1.612, 20.87], [7.634, 4.104, 24.086], [5.436, 2.06, 16.568], [9.381, 5.253, 24.516], [0.794, 7.06, 18.425], [0.633, 4.102, 24.093], [5.84, 2.188, 20.572], [5.881, 2.813, 24.458], [2.256, 9.391, 20.155], [0.633, 0.319, 22.699], [0.634, 5.568, 22.7], [2.381, 2.812, 24.463], [9.384, 6.686, 22.987], [4.124, 8.098, 22.504], [2.207, 4.177, 20.694], [4.131, 5.571, 22.699], [2.318, 0.223, 16.991], [3.313, 4.057, 13.895], [6.784, 0.963, 14.568], [9.257, 4.379, 17.402], [3.816, 2.116, 18.726], [4.33, 8.764, 13.741], [9.352, 6.982, 20.892], [4.578, 3.868, 12.237], [9.441, 9.27, 19.822], [3.056, 5.494, 17.106], [5.509, 2.092, 12.375], [7.415, 7.05, 14.668], [3.306, 8.248, 16.736], [2.539, 9.579, 14.566], [9.776, 7.557, 13.083], [5.4, 6.604, 16.82], [0.858, 3.95, 10.028], [2.977, 2.806, 16.307], [9.363, 0.135, 17.745]]}, "structure_after_r2SCAN": {"cell_angstrom": [10.5, 10.5, 30.0], "elements": "O O O O Si O O Si Si Si O O Si O O O O Si Si O O O O O Si Si O Si O O O O O Si Si Si O Si Si Si Si O O O O O O Si O O O O O O O O O O Si Si Si O O Si O O Si O O O Si O O O Hf O O Hf O O O Hf O O Hf O Hf Hf O O O O Hf Hf Hf O O O Hf Hf O O O O O O O Hf Hf Hf Hf O O Hf Hf O O O O Hf O O Hf Hf O Hf O Hf O O O Hf O O O O O O Hf O O O O O Ba Ba O Yb O Yb O O O Ba O O O O Ba Ba Ba", "tags": "01001011111001110110111010011010100000000111001001101010000100000110111021211212122221222112111221122222221111111222111112112112121212122222121111111111111111111", "positions_angstrom": [[6.782, 2.084, 7.72], [9.118, 8.733, 10.861], [2.41, 1.189, 8.517], [6.141, 0.869, 5.48], [3.645, 6.688, 16.047], [6.708, 7.78, 6.748], [6.29, 5.205, 12.052], [10.425, 1.041, 11.709], [9.976, 6.044, 12.289], [5.784, 6.517, 11.246], [0.676, 3.741, 14.58], [4.824, 8.987, 5.601], [7.979, 6.825, 7.166], [5.418, 10.074, 12.447], [0.509, 8.826, 16.18], [0.766, 6.354, 15.42], [10.348, 5.186, 8.402], [2.445, 0.437, 9.964], [8.529, 7.414, 10.097], [9.706, 1.882, 8.122], [1.342, 1.169, 10.924], [4.929, 7.345, 12.282], [9.371, 6.153, 10.787], [5.014, 4.557, 7.917], [5.246, 0.782, 11.436], [10.426, 5.354, 6.786], [1.465, 5.712, 6.334], [9.788, 3.383, 13.815], [2.111, 9.394, 9.587], [2.702, 5.34, 8.612], [1.06, 5.656, 12.278], [10.083, 3.88, 6.23], [10.194, 2.427, 12.509], [9.359, 0.531, 8.956], [7.016, 2.098, 6.107], [4.957, 0.007, 6.208], [5.346, 5.989, 5.658], [6.513, 0.741, 8.577], [1.21, 9.049, 8.24], [5.143, 7.518, 6.268], [9.977, 2.309, 6.576], [4.823, 6.129, 9.987], [8.019, 9.262, 13.428], [8.715, 2.738, 14.789], [9.336, 6.486, 6.291], [7.905, 10.429, 8.595], [3.767, 0.626, 10.788], [2.366, 6.455, 7.485], [0.948, 1.643, 6.241], [7.013, 7.323, 10.597], [6.171, 0.991, 10.117], [7.331, 5.355, 7.356], [8.976, 7.021, 16.422], [8.602, 1.874, 5.767], [3.768, 3.746, 10.287], [1.222, 7.476, 8.03], [6.362, 3.542, 5.707], [3.753, 7.246, 7.131], [2.174, 0.802, 6.921], [0.044, 7.275, 16.526], [5.979, 4.816, 6.636], [10.334, 9.829, 8.516], [5.356, 10.391, 7.806], [4.13, 4.898, 9.233], [1.809, 9.721, 6.893], [10.329, 10.205, 12.592], [2.03, 9.366, 15.814], [3.577, 0.885, 6.1], [9.354, 1.029, 10.494], [3.406, 6.707, 14.442], [9.252, 8.967, 12.492], [8.545, 7.534, 8.486], [7.465, 5.538, 22.321], [7.588, 1.998, 18.269], [2.213, 6.657, 22.617], [2.011, 6.801, 20.422], [6.929, 4.541, 18.843], [9.215, 1.406, 22.619], [5.925, 9.444, 20.278], [7.463, 8.064, 22.129], [4.103, 4.752, 19.017], [3.963, 4.074, 23.717], [3.955, 2.817, 22.134], [5.714, 8.03, 24.08], [2.213, 1.408, 22.619], [6.646, 10.225, 17.206], [5.716, 6.656, 22.612], [3.963, 9.323, 23.715], [2.216, 5.223, 24.147], [9.228, 1.699, 20.563], [9.341, 4.084, 19.71], [0.46, 8.064, 22.131], [7.552, 8.294, 20.035], [0.413, 2.927, 19.932], [2.331, 0.521, 18.734], [5.717, 5.222, 24.141], [0.462, 2.814, 22.136], [5.458, 8.904, 15.166], [5.345, 8.734, 17.165], [5.715, 1.406, 22.617], [9.214, 2.779, 24.089], [2.211, 8.03, 24.087], [5.714, -0.03, 24.144], [2.215, -0.028, 24.145], [3.963, 0.291, 22.325], [7.463, 2.814, 22.133], [9.256, 4.847, 13.153], [5.671, 5.977, 18.681], [5.691, 1.301, 18.037], [2.159, 5.503, 18.772], [4.103, 8.641, 20.118], [6.807, 7.685, 18.238], [4.093, 7.431, 18.616], [0.464, 9.319, 23.716], [7.464, 9.318, 23.714], [9.215, 10.469, 24.146], [0.959, 4.089, 18.132], [4.283, 10.063, 18.409], [5.81, 6.811, 20.513], [7.708, 2.974, 20.006], [0.603, 1.461, 18.522], [7.465, 0.289, 22.327], [1.855, 5.364, 14.095], [3.781, 3.088, 20.123], [9.213, 8.027, 24.083], [0.341, 8.01, 20.002], [2.323, 1.592, 20.526], [7.466, 4.072, 23.714], [5.321, 2.011, 16.307], [9.213, 5.221, 24.143], [0.637, 7.024, 18.098], [0.465, 4.071, 23.72], [5.676, 2.144, 20.225], [5.713, 2.782, 24.085], [2.073, 9.353, 19.82], [0.465, 0.288, 22.326], [0.466, 5.536, 22.327], [2.213, 2.781, 24.091], [9.216, 6.655, 22.614], [3.955, 8.066, 22.131], [2.062, 4.151, 20.349], [3.963, 5.54, 22.326], [2.146, 0.202, 16.705], [3.281, 4.06, 13.769], [6.743, 0.853, 14.468], [9.093, 4.386, 17.127], [3.668, 2.051, 18.417], [4.158, 8.77, 13.516], [9.186, 6.965, 20.539], [4.651, 3.909, 12.218], [9.278, 9.214, 19.428], [2.85, 5.472, 16.72], [5.476, 2.076, 12.375], [7.236, 6.995, 14.426], [3.134, 8.245, 16.443], [2.359, 9.61, 14.282], [9.787, 7.48, 13.018], [5.225, 6.575, 16.504], [0.868, 3.915, 10.024], [2.859, 2.726, 16.027], [9.228, 0.179, 17.37]]}, "run_times": ["melt and quench of 2 cells with the learned potential PET-MAD, 64 runs (161 atoms): 2,278 to 5,481 s each on 4 vCPUs (AMD EPYC, Intel Xeon).", "r²SCAN relaxation in VASP, 127 runs (161 atoms): 1,347 to 9,140 s each on 16 vCPUs (AMD EPYC, Intel Xeon).", "HSE06 single point in VASP, 4 runs (161 atoms): 1,898 to 2,344 s each on 16 vCPUs (AMD EPYC)."]}